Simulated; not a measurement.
{"title": "SiF₂ leaving (*Ge)₂(*GeF)SiF, with its neighbour's F, on Si₀.₅Ge₀.₅(100)-(2×1), with one F on each dimer atom, at site 4", "sort": "elimination of a divalent product", "process": "chemical etching, by neutral molecules or atoms in a vacuum, with no ions, light or solvent", "equation": "(*Ge)₂(*GeF)SiF → the surface without it + SiF₂(g)", "notation": "A star marks an atom that is bound to the rest of the solid, a dot a dangling bond, and (g) one molecule or atom in the gas.", "surface": "Si₀.₅Ge₀.₅(100)-(2×1), with one F on each dimer atom. It was made from the H-ended face, with F in place of each H.", "series": [{"series": "A surface atom takes its neighbour's end group and leaves with two (the atom's end groups: F; the atom's bonds to the solid: 3; the group that moves: F)", "what_changes": "the surface and its site", "here": "Si₀.₅Ge₀.₅(100)-(2×1), with one F on each dimer atom; site 4; (*Ge)₂(*GeF)SiF"}, {"series": "A surface atom takes its neighbour's end group and leaves with two (the surface: Si₀.₅Ge₀.₅(100)-(2×1), with one X on each dimer atom; the site: atom 53, (*Ge)₂(*GeX)SiX; the atom's end groups: X; the atom's bonds to the solid: 3; the group that moves: X)", "what_changes": "the halogen X", "here": "F"}], "method": {"slab": "The slab was cut from the bulk crystal, with 7 atomic layers and an H-capped back. The lowest 2 layers and their H are held. For this record DFT relaxed all but the 32 held atoms of the slab's 80 (Ge₂₈Si₂₈H₁₆F₈), in a periodic cell of 11.07 by 11.07 Å at 90° (1.22 nm²) that is 25 Å high.", "dft": "Plane-wave PAW DFT, with a cutoff of 570 eV (around which the plane waves fade out), a 2×2 mesh of k-points shifted from Γ by 0.5 and 0.5 of a step, Gaussian smearing of 0.01 eV and a dipole correction. Each gas is one molecule in a box, at the same cutoff. Structures were converged on r²SCAN+rVV10's own forces, to 0.03 eV/Å unless a doubt says otherwise, by our optimiser, in which a learned potential only chooses the next point. Each energy is then a single point with a search for lower electronic states, magnetic ones included. The values in HSE06-D3(BJ), rev-vdW-DF2 and RPBE are such single points on r²SCAN+rVV10's structures, and not those methods' own minima or saddles. RPBE has no dispersion term, so can put a state that dispersion binds, as it does a large adsorbed molecule, far too high.", "search": "Paths were searched with the potential PET-MAD (PET-MAD-S 1.6, learned from r²SCAN without spin), with D3(BJ) added. From 3 choices of reacting atoms it relaxed 287 poses with the bonds half made, tried to climb from 15 of them to saddles, and drove the bonds from 30 other starts, and found 5 paths, repeats included. The choices were of these sorts: directly; with the two other neighbours drawn together; with the giver drawn towards the vacancy. 3 of the lowest paths were then tried in DFT. A path, or another reaction altogether, may exist. Beside those counts, a second search from 26 new starts, with another learned potential, offered DFT no further path. The lowest product was also sought by a second search, from new starts.", "zero_point_terms": "They are harmonic, from the vibrations of 14 atoms at and around the reacting bonds, with all the others held."}, "known_errors": ["Against seven measured activation energies of eliminations from silanes, halodisilanes and germanes in the gas, r²SCAN+rVV10 with zero-point terms was off by 0.18 eV on average (8%), and missed our mark on the changes between like reactions (0.28 eV off, or about 100% of their mean size). On those molecules ωB97M-V (7%) and CCSD(T) (5%) met our marks. Taking SiF₂, SiCl₂, GeCl₂ or GeBr₂ out of a whole dimer on a perfect (100) terrace needed about twice the energy that their measured desorption temperatures imply (2.1 eV or 93% more, for an assumed prefactor of 10¹⁴ per second), which missed our mark, so a real face probably loses them by another route.", "In a random 44 steps with a whole barrier, a harder search from another seed moved that by a mean 0.04 eV (3%), and lowered no highest saddle by over 0.05 eV, but in two it found only a barrier 0.3 or 0.5 eV (5 or 48%) higher. Of eight with a partial or stray path, it lowered one by 1.05 eV (75% of those barriers' mean). Of 11 with no barrier, it gave a saddle in one. ", "Energies are electronic ones, extrapolated to no smearing, with no zero-point, thermal or entropy terms and no spin–orbit coupling. They hold for this slab and coverage, and the slab's size wasn't varied for this case."], "doubts": ["This takes an atom from a perfect terrace, and leaves its neighbour stranded beside the vacancy. On a real face that neighbour can move away, and atoms at steps and defects can leave first, which weren't calculated.", "The alloy is one random arrangement, with each layer half Ge and every dimer Si–Ge, whereas Ge gathers at a real face."], "reacting_bonds": {"mechanism_searched": "The reacting Si atom takes F from a neighbour to which it's bonded, and parts from all three of its neighbours.", "where_the_product's_search_began": "directly", "bonds_to_form": ["Si53–F74"], "bonds_to_break": ["Ge50–F74", "Si53–Ge45", "Si53–Ge46", "Si53–Ge50"]}, "outcome": "No path for this step was found, so the barrier is unknown. The search ended thus: “What was to leave only moved into another bond.” The product is the lowest that a separate search with the potential found, relaxed by DFT.", "values": [{"quantity": "barrier", "definition": "No path was found.", "eV": null}, {"quantity": "reaction energy", "definition": "The energy of the products apart less that of the surface before the step. It's negative where the step releases energy. The surface after is the lowest of 4 relaxed forms.", "eV": {"r²SCAN+rVV10": 3.01, "HSE06-D3(BJ)": 3.02, "rev-vdW-DF2": 2.05, "RPBE": 1.63}, "agreement": "The slab's 3 methods with dispersion agree on the sign, and span 0.97 eV, or 32% of r²SCAN+rVV10's value. RPBE, without dispersion, has the same sign as r²SCAN+rVV10.", "zero_point_term_to_add_eV": {"r²SCAN+rVV10": -0.1}}], "states": {"about": "All of these are r²SCAN+rVV10's, unless a key names another method. An atom's number is its place in the cell, and a bonded neighbour is any atom within about 1.3 times the sum of the covalent radii, which at a saddle can be a mere contact. Energies count from the surface before the step, with any arriving gas far away. Bader's charges are left out where their basins were doubtful, and on a slab with covalent bonds between like atoms, where their signs can mislead. Löwdin's are on another scale, and are too positive by the electrons that their orbitals miss, as their mean shows. A slab's gap and edges are those of the whole thin slab at its k-points, surface states and underside included, so they aren't the material's own. Those points omit Γ, so they can overstate even the slab's gap, and serve only to compare states. Where a molecule has no bound empty level, its LUMO is a state of its box. The dipole is the whole cell's, and is positive where its positive end is on top.", "in_order": [{"state": "the surface before the step", "is": "a minimum", "energy_eV": 0.0, "lengths_Å": {"Si53–F74": 3.48, "Ge50–F74": 1.74, "Si53–Ge45": 2.39, "Si53–Ge46": 2.38, "Si53–Ge50": 2.46}, "bonded_neighbours_Å": {"Ge45": "Si53 2.39, Si37 2.41, Si40 2.43, Ge52 2.45", "Ge46": "Si53 2.38, Ge54 2.44, Ge33 2.45, Ge38 2.45", "Ge50": "F74 1.74, Si47 2.40, Si42 2.41, Si53 2.46", "Si53": "F77 1.59, Ge46 2.38, Ge45 2.39, Ge50 2.46", "F74": "Ge50 1.74"}, "loewdin_charges_e": {"Ge45": -0.13, "Ge46": -0.07, "Ge50": 0.53, "Si53": 0.78, "F74": -0.46, "mean of all atoms": 0.04}, "gap_eV": {"r²SCAN+rVV10": 1.4, "HSE06-D3(BJ)": 1.82}, "band_edges_from_the_vacuum_eV": {"r²SCAN+rVV10": {"highest_filled": -7.02, "lowest_empty": -5.61}, "HSE06-D3(BJ)": {"highest_filled": -7.36, "lowest_empty": -5.54}}, "dipole_e_Å": -1.38}, {"state": "the surface after the step", "is": "a minimum", "bonded_neighbours_Å": {"Ge45": "Si37 2.43, Si40 2.46, Ge52 2.56, Ge46 3.01", "Ge46": "Ge38 2.46, Ge33 2.47, Ge54 2.58, Ge45 3.01", "Ge50": "Si47 2.43, Si42 2.45"}, "loewdin_charges_e": {"Ge45": -0.04, "Ge46": 0.01, "Ge50": 0.13, "mean of all atoms": 0.04}, "gap_eV": {"r²SCAN+rVV10": 0.66, "HSE06-D3(BJ)": 0.99}, "band_edges_from_the_vacuum_eV": {"r²SCAN+rVV10": {"highest_filled": -6.68, "lowest_empty": -6.02}, "HSE06-D3(BJ)": {"highest_filled": -6.94, "lowest_empty": -5.95}}, "dipole_e_Å": -1.09, "other_bonds_since_the_reactants": "Ge45–Ge46 formed"}, {"state": "the leaving gas", "is": "a molecule of SiF₂", "lengths_Å": {"Si53–F74": 1.6}, "bonded_neighbours_Å": {"Si53": "F77 1.60, F74 1.60", "F74": "Si53 1.60"}, "loewdin_charges_e": {"Si53": 1.11, "F74": -0.46, "mean of all atoms": 0.06}, "homo_lumo_gap_eV": {"r²SCAN+rVV10": 4.47, "HSE06-D3(BJ)": 5.39}}]}, "structures": {"about": "Positions in Å of the reacting groups and the atoms that hold them, with the vacuum along +z. The minima and saddles are r²SCAN+rVV10's. The slab is periodic in its plane, so two bonded atoms may be printed a cell apart.", "the surface before the step": "Ge33 13.80 5.49 12.59; Si37 8.28 5.54 12.38; Ge38 11.06 8.32 12.40; Si40 11.10 2.77 12.55; Si42 6.96 6.85 13.84; Ge45 9.67 4.22 13.86; Ge46 12.37 6.95 13.94; Si47 9.76 9.64 13.92; Ge50 8.81 7.77 15.08; Ge52 7.77 3.33 15.11; Si53 10.54 6.03 15.15; Ge54 13.32 8.89 15.08; F74 8.31 8.20 16.69; F77 10.88 5.62 16.65", "the surface after the step": "Ge33 13.78 5.45 12.60; Si37 8.35 5.58 12.40; Ge38 11.00 8.26 12.41; Si40 11.14 2.79 12.56; Si42 7.04 6.96 13.85; Ge45 9.96 4.49 13.87; Ge46 12.07 6.64 13.93; Si47 9.65 9.59 13.92; Ge50 8.97 7.64 15.20; Ge52 7.95 3.49 15.10; Ge54 13.15 8.69 15.05"}, "run_times": ["r²SCAN+rVV10 relaxation, with the learned potential PET-MAD choosing the steps, 7 runs (77 to 80 atoms): 42 to 468 s each on 16 vCPUs (AMD EPYC, AMD EPYC 9R45, Intel Xeon, Intel Xeon 6975P-C).", "r²SCAN+rVV10 single point, with a search for lower electronic states, 8 runs (77 to 80 atoms): 64 to 374 s each on 16 vCPUs (AMD EPYC, Intel Xeon).", "search for the step's paths with the learned potential PET-MAD and D3(BJ), 2 runs (80 atoms): 2,811 to 6,009 s each on 16 vCPUs (AMD EPYC).", "starts for a second search with the learned potential PET-MAD and D3(BJ), 2 runs (80 atoms): 171 to 243 s each on 8 vCPUs (AMD EPYC).", "searches for saddles and their ends with a learned potential, and not DFT, 2 runs (80 atoms): 46 to 142 s each on one shared H100.", "single points on a second search's paths with the learned potential PET-MAD and D3(BJ) (80 atoms): 25 s on 4 vCPUs (Intel Xeon).", "r²SCAN+rVV10 search for saddles and their ends in the DFT code, with the learned potential PET-MAD choosing the steps, 2 runs (80 atoms): 6,944 to 29,140 s each on 16 vCPUs (AMD EPYC, Intel Xeon).", "search for the lowest product with the learned potential PET-MAD and D3(BJ) (80 atoms): 100 s on 16 vCPUs (AMD EPYC).", "first guesses at the step's saddles with the learned potential PET-MAD and D3(BJ) (80 atoms): 256 s on 16 vCPUs (AMD EPYC).", "relaxations with a learned potential, and not DFT (77 atoms): 7 s on one shared H100.", "checks of the proposed structures with the learned potential PET-MAD and D3(BJ) (80 atoms): 36 s on 8 vCPUs (AMD EPYC).", "r²SCAN+rVV10 relaxation of a molecule in the DFT code, with the learned potential PET-MAD choosing the steps (3 atoms): 25 s on 8 vCPUs (AMD EPYC 9755).", "r²SCAN+rVV10 single point of a molecule in the DFT code, with a search for lower electronic states (3 atoms): 32 s on 8 vCPUs (AMD EPYC 9755).", "rev-vdW-DF2 single point of a molecule in the DFT code, with a search for lower electronic states (3 atoms): 33 s on 8 vCPUs (Intel Xeon).", "RPBE single point of a molecule in the DFT code, with a search for lower electronic states (3 atoms): 15 s on 8 vCPUs (Intel Xeon).", "HSE06-D3(BJ) single point of a molecule in the DFT code, with a search for lower electronic states (3 atoms): 36 s on 8 vCPUs (Intel Xeon).", "rev-vdW-DF2 single point, with a search for lower electronic states, 2 runs (77 to 80 atoms): 61 to 110 s each on 16 vCPUs (AMD EPYC, Intel Xeon).", "RPBE single point, with a search for lower electronic states, 2 runs (77 to 80 atoms): 67 to 81 s each on 16 vCPUs (AMD EPYC).", "HSE06-D3(BJ) single point, with a search for lower electronic states (80 atoms): 24 s on one H200.", "HSE06-D3(BJ) single point, with a search for lower electronic states (77 atoms): 921 s on 16 vCPUs (Intel Xeon).", "r²SCAN+rVV10 force constants by finite differences in the DFT code, 2 runs (77 to 80 atoms): 557 to 1,995 s each on 16 vCPUs (AMD EPYC, Intel Xeon).", "r²SCAN+rVV10 force constants by finite differences in the DFT code (3 atoms): 107 s on 8 vCPUs (Intel Xeon)."]}